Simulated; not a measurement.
{"formula": "PbPtF6", "space_group": "R-3m", "property": "dielectric response", "method": {"name": "r²SCAN perturbation theory, at 0 K", "program": "dft", "known_error": "In our tests of r²SCAN on salts of Pb or Bi, without spin–orbit coupling, no electronic permittivity under 10 was compared with a measurement."}, "notes": ["The indices and the reflectance, at normal incidence, hold well below the gap and above the vibrations, and the polarisability is by Clausius and Mossotti's relation. A single permittivity is a mean over directions, and the single index and the reflectance follow from the mean electronic permittivity. The principal indices are listed lowest first, and the birefringence is their spread.", "Tensors have x along a and y in the plane of a and b, and a Born tensor is that of the atom at its site's listed position, with a row for each direction of the field.", "The listed frequencies are harmonic, at Γ and transverse, with each degenerate set given once, and a negative one is imaginary. Stability away from Γ wasn't calculated.", "The remaining notes are on the crystal's structure and ground state.", "A real form can lie above another if it is made at high pressure or temperature. DFT can also misrank two forms, as r²SCAN puts rutile above anatase, and hcp Co above bcc.", "In our tests on compounds of Rh, Ir, Pd, Pt or Au with oxygen or a halogen, the gap in r²SCAN was typically 30 to 50% narrower than HSE06's, which may itself be too wide.", "With spin–orbit coupling a gap in r²SCAN is usually too narrow, so it needn't be nearer the real one than the gap without."], "caution": "Some of these results are doubtful; see the notes after them.", "structure": {"cell": {"a": 7.294, "c": 7.094}, "sites": [["Pb", "3a", 0, 0, 0], ["Pt", "3b", 0, 0, 0.5], ["F", "18h", 0.1184, 0.8816, 0.6743]], "relaxed_in": "r²SCAN", "starting_structure": "a calculated one from the Materials Project"}, "values": {"static_permittivity": null, "electronic_permittivity": 3.32, "ionic_permittivity": null, "refractive_index": 1.82, "principal_refractive_indices": [1.783, 1.783, 1.899], "birefringence": 0.115, "reflectance_below_the_gap": 0.085, "electronic_polarisability_Å3_per_formula_unit": 11.3, "static_permittivity_tensor": null, "electronic_permittivity_tensor": [[3.18, 0, 0], [0, 3.18, 0], [0, 0, 3.6]], "born_charges_e": [{"site": "Pb", "mean": 3.53, "tensor": [[3.45, 0, 0], [0, 3.45, 0], [0, 0, 3.68]]}, {"site": "Pt", "mean": 3.24, "tensor": [[2.83, 0, 0], [0, 2.83, 0], [0, 0, 4.07]]}, {"site": "F", "mean": -1.13, "tensor": [[-1.37, 0.57, -0.45], [0.57, -0.72, 0.26], [-0.43, 0.25, -1.29]]}], "infrared_active_frequencies_cm-1": [16, 77, 225, 274, 291, 544, 546], "permittivity_that_each_adds": null, "other_optical_frequencies_cm-1": [-65, 133, 234, 234, 269, 591, 610], "highest_polar_longitudinal_frequency_cm-1": 609}, "ground_state": {"method": "r²SCAN", "program": "dft", "energy_above_hull_meV_per_atom": 9, "magnetic_order": "none"}, "notes_on_the_results": {"notes": ["The static permittivity is too unsure to count as a result. A vibration at Γ is imaginary, at 65i cm⁻¹, so in r²SCAN the crystal would distort, unless zero-point motion or heat holds it. The ions' response holds only at a minimum. Moving the atoms along the vibration at 65i cm⁻¹ would lower the space group to R-3. As calculated, the static permittivity would be 203 in the plane of a and b and 15.4 along c, with a mean of 140.", "The lowest optical vibration's kinetic energy is 100% F, and the highest one's 100% F.", "The structure's symmetry forbids piezoelectricity.", "The remaining notes are on the crystal's structure and ground state.", "The crystal lies 9 meV per atom above another structure of this formula, one from our own calculations in space group R-3."]}, "run_times": {"this_property": ["r²SCAN DFPT Γ-point phonons, permittivity and Born charges with their ground state (8 atoms, 175 k-points, further k-points of its own for the field's response): 25 s on 16 vCPUs (AMD EPYC)."]}}